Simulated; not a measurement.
{"series": "Defects on a site of Ru in B2 RuAl", "what_changes": "the guest", "about": "These values are gathered from the members' own records, and the series may have further members that aren't given here. A pair of members is compared in the methods that have both. The methods disagree on it if two put it in opposite orders, each by more than any stated margin, and it's otherwise too close to tell if one is within that margin. Signs are counted likewise. A percentage is null where the mean size is within the margin. Agreement between methods doesn't show that they're right.", "quantities": [{"quantity": "the relaxation volume, in Å³", "methods_and_checks": ["Plane-wave PAW DFT, from supercells' stresses, with each method on its own lattice. On about 4×4×4 k-points the main method (PBEsol, or RPBE in Fe, Co and Ni) missed 63 measured volumes of solutes and vacancies in elemental metals by just over 25% of their mean size on average, with every clear sign right, which narrowly fails a mark that was set beforehand. It was worst in iron and for both vacancies that were checked, whose contractions came out about twice the measured ones. No compound was checked. The series' departures from straight lines depend on the k-mesh, and are unsure."], "members": [{"member": "Ag on a site of Ru", "PBEsol": 3.3, "r²SCAN": 3.6, "RPBE": 4.1}, {"member": "Al on a site of Ru", "PBEsol": 3.2, "r²SCAN": 3.1, "RPBE": 3.3}, {"member": "Au on a site of Ru", "PBEsol": 3.2, "r²SCAN": 3.3, "RPBE": 3.7}, {"member": "Be on a site of Ru", "PBEsol": -1.4, "r²SCAN": -1.4, "RPBE": -1.7}, {"member": "Cd on a site of Ru", "PBEsol": 6.0, "r²SCAN": 6.4, "RPBE": 7.0}, {"member": "Co on a site of Ru", "PBEsol": -3.2, "r²SCAN": -2.9, "RPBE": -3.2}, {"member": "Cr on a site of Ru", "PBEsol": 1.0, "r²SCAN": 1.9, "RPBE": 1.6}, {"member": "Cu on a site of Ru", "PBEsol": -0.7, "r²SCAN": -0.7, "RPBE": -0.3}, {"member": "Fe on a site of Ru", "PBEsol": -1.4, "r²SCAN": 0.4, "RPBE": -0.5}, {"member": "Ga on a site of Ru", "PBEsol": 2.8, "r²SCAN": 2.8, "RPBE": 3.3}, {"member": "Ge on a site of Ru", "PBEsol": 3.4, "r²SCAN": 3.3, "RPBE": 3.8}, {"member": "Hf on a site of Ru", "PBEsol": 9.4, "r²SCAN": 9.8, "RPBE": 10.2}, {"member": "In on a site of Ru", "PBEsol": 7.7, "r²SCAN": 7.9, "RPBE": 8.6}, {"member": "Ir on a site of Ru", "PBEsol": 0.1, "r²SCAN": 0.1, "RPBE": 0.0}, {"member": "Li on a site of Ru", "PBEsol": 1.4, "r²SCAN": 1.6, "RPBE": 1.7}, {"member": "Mg on a site of Ru", "PBEsol": 5.8, "r²SCAN": 5.8, "RPBE": 6.2}, {"member": "Mn on a site of Ru", "PBEsol": 0.3, "r²SCAN": 1.5, "RPBE": 1.0}, {"member": "Mo on a site of Ru", "PBEsol": 3.7, "r²SCAN": 4.1, "RPBE": 3.9}, {"member": "Nb on a site of Ru", "PBEsol": 6.8, "r²SCAN": 7.3, "RPBE": 7.2}, {"member": "Ni on a site of Ru", "PBEsol": -2.6, "r²SCAN": -2.7, "RPBE": -2.4}, {"member": "P on a site of Ru", "PBEsol": 2.2, "r²SCAN": 1.9, "RPBE": 2.6}, {"member": "Pd on a site of Ru", "PBEsol": 0.9, "r²SCAN": 1.0, "RPBE": 1.2}, {"member": "Pt on a site of Ru", "PBEsol": 1.0, "r²SCAN": 1.0, "RPBE": 1.1}, {"member": "Re on a site of Ru", "PBEsol": 1.8, "r²SCAN": 2.1, "RPBE": 1.7}, {"member": "Rh on a site of Ru", "PBEsol": -0.2, "r²SCAN": -0.2, "RPBE": -0.2}, {"member": "S on a site of Ru", "PBEsol": 4.7, "r²SCAN": 5.3, "RPBE": 5.3}, {"member": "Sb on a site of Ru", "PBEsol": 9.1, "r²SCAN": 9.1, "RPBE": 9.8}, {"member": "Sc on a site of Ru", "PBEsol": 8.3, "r²SCAN": 8.9, "RPBE": 9.2}, {"member": "Si on a site of Ru", "PBEsol": 1.4, "r²SCAN": 1.2, "RPBE": 1.4}, {"member": "Sn on a site of Ru", "PBEsol": 8.4, "r²SCAN": 8.5, "RPBE": 9.2}, {"member": "Ta on a site of Ru", "PBEsol": 6.9, "r²SCAN": 7.2, "RPBE": 7.3}, {"member": "Ti on a site of Ru", "PBEsol": 4.7, "r²SCAN": 5.0, "RPBE": 5.2}, {"member": "W on a site of Ru", "PBEsol": 4.2, "r²SCAN": 4.5, "RPBE": 4.4}, {"member": "Y on a site of Ru", "PBEsol": 13.6, "r²SCAN": 14.5, "RPBE": 15.0}, {"member": "Zn on a site of Ru", "PBEsol": 1.6, "r²SCAN": 1.7, "RPBE": 2.2}, {"member": "Zr on a site of Ru", "PBEsol": 10.1, "r²SCAN": 10.7, "RPBE": 10.9}, {"member": "a vacancy of Ru", "PBEsol": -1.9, "r²SCAN": -1.5, "RPBE": -1.9}, {"member": "vanadium on a site of Ru", "PBEsol": 2.0, "r²SCAN": 2.3, "RPBE": 2.3}], "agreement": {"margin": 0.7, "all methods": {"on_each_member's_sign": {"agree": 33, "disagree": 0, "too_close_to_tell": 5}, "on_each_pair's_order": {"agree": 606, "disagree": 0, "too_close_to_tell": 97}}, "r²SCAN against PBEsol": {"on_each_member's_sign": {"agree": 33, "disagree": 0, "too_close_to_tell": 5}, "on_each_pair's_order": {"agree": 617, "disagree": 0, "too_close_to_tell": 86}, "mean_difference": 0.284, "mean_absolute_difference_as_percent_of_the_mean_size": 8.2, "mean_absolute_difference_in_changes_between_members_as_percent_of_their_mean_size": 9.4}, "RPBE against PBEsol": {"on_each_member's_sign": {"agree": 33, "disagree": 0, "too_close_to_tell": 5}, "on_each_pair's_order": {"agree": 618, "disagree": 0, "too_close_to_tell": 85}, "mean_difference": 0.437, "mean_absolute_difference_as_percent_of_the_mean_size": 11.7, "mean_absolute_difference_in_changes_between_members_as_percent_of_their_mean_size": 9.4}}}]}